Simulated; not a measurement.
{"material": "amorphous C₆₆Si₃₄ at 2.610 g/cm³", "nominal_atomic_percent": {"C": 66.0, "Si": 34.0}, "how_its_cells_were_made": "Learned potentials (NEPs) cooled 6 melts of about 100 atoms (starting temperature 3700 to 4300 K) at 8.4 to 33 K/ps, at the stated density. Of several coolings of each, the amorphous one of lowest energy was annealed by the learned potential PET-MAD. The amorphous ones were 4 from NEP89 and 1 from the NEP fitted to PBEsol. VASP, in r²SCAN+rVV10 without spin, then relaxed each glass's atoms at 0 K. Springs hindered gas molecules from forming while it was hot. The density is an input. So fast a quench leaves far more dangling bonds than a real film has, and the composition may really crystallise or unmix.", "remarks": ["Some of these results are doubtful; see the notes after them."], "cells": 5, "density": {"method": "It's an input.", "g_per_cm3": 2.61}, "pressure": {"method": "The static pressure at that density, in r²SCAN+rVV10 by our DFT code.", "known_error": "It was within 1.5 GPa of VASP's in 19 films. It depends on the quench, and isn't a prediction of a deposited film's stress.", "gpa": -0.4}, "thermal_conductivity": {"method": "Calculated by the harmonic theory of Allen and Feldman, in r²SCAN+rVV10 without spin, by our plane-wave PAW DFT code. That relaxed each cell's atoms again at its volume, to 0.003 eV/Å, and found its force constants by perturbation theory, at 500 eV and the k-point (¼, ¼, ¼). They were interpolated to 4×4×4 wavevectors. The long-ranged forces of the Born charges are left out in every cell, where the filled and empty levels at that k-point, which may be a defect's, lie within 0.5 eV, and the levels there are smeared by 0.05 eV. A mode's diffusivity sums its couplings to the others by the heat flux, and we gave that sum's delta function a Gaussian's standard deviation of 1.9 to 2 meV, which is four spacings of the lower half of the modes. The modes have Bose–Einstein statistics, and the structure is frozen at every temperature. Anharmonicity, the long free paths of sound waves, any electrons' heat and a film's interfaces are left out.", "known_error": "It failed its check, and can read far too low. For 17 films of silicon nitride, silicon and carbon at room temperature, it gave a median 0.7 of the measured value, and 0.4 to 1.0 for eight in ten. It told them apart no better than one constant does. Hydrogenated silicon came out at a third of the measured value, and a bulk diamond-like carbon at under a tenth. Three carbon films read 0.8 to 1.5 at room temperature, and 0.4 to 0.9 at 100 K.", "numerical_tests": "In tests on ten networks' cells, more k-points moved the value at 300 K by 1% or less, and the Born charges' forces by up to 3%. Twice the atoms raised silicon's by 11%. VASP's force constants, with our own sum, agreed within about 1% in one cell.", "cautions": ["Some of these results are doubtful; see the notes after them."], "at_300_k_w_per_m_k": 1.14, "its_standard_error_over_the_cells": 0.01, "by_cell_at_300_k_w_per_m_k": {"1": 1.13, "2": 1.16, "3": 1.14, "4": 1.1, "5": 1.16}, "thermal_diffusivity_at_300_k_mm2_per_s": 0.578, "by_temperature_w_per_m_k": {"100 K": 0.453, "150 K": 0.72, "200 K": 0.913, "250 K": 1.05, "300 K": 1.14, "400 K": 1.26, "500 K": 1.32, "600 K": 1.36}, "notes_on_the_results": {"cautions": ["In every cell, halving or doubling the Gaussian changes the value at 100 K by 13 to 22%."]}}, "minimum_thermal_conductivity": {"method": "Cahill and Pohl's formula, for comparison, with the speeds of sound from Voigt's averages of VASP's r²SCAN+rVV10 elastic constants. For those a learned potential proposed how the ions follow a strain.", "known_error": "For 17 films, the value at 300 K was a median 0.75 of the measured one, and 0.55 to 1.5 for eight in ten. It told them apart no better than one constant does.", "longitudinal_and_transverse_speeds_km_per_s": [10.4, 6.13], "at_300_k_w_per_m_k": 1.6, "at_high_temperature_w_per_m_k": 2.5}, "thermodynamics": {"method": "Our harmonic sums over the same r²SCAN+rVV10 modes of our DFT code, at constant volume.", "known_error": "They weren't checked against measurements. They leave out anharmonicity, expansion, the glass transition and the configurational entropy.", "heat_capacity_j_per_g_k": {"100 K": 0.176, "150 K": 0.341, "200 K": 0.498, "250 K": 0.637, "300 K": 0.755, "400 K": 0.936, "500 K": 1.06, "600 K": 1.15}, "vibrational_entropy_at_300_k_j_per_k_and_mole_of_atoms": 9.68, "zero_point_energy_mev_per_atom": 120.0}, "vibrations": {"method": "Our sums over the same harmonic r²SCAN+rVV10 modes and Allen–Feldman diffusivities of our DFT code, with the cells pooled. A participation ratio is 1 where all atoms share a mode's energy equally.", "known_error": "They weren't checked against measurements. In four cells of various glasses, VASP's wavenumbers agreed within about 5 cm⁻¹ (root mean square). So small a cell describes the lowest band poorly, and overstates a localised mode's participation ratio.", "columns": ["per cent of the modes", "their mean diffusivity in mm²/s", "per cent of the conductivity at 300 K", "their mean participation ratio at Γ"], "by_wavenumber_per_cm": {"0 to 100": [0.9, 2.851, 8.0, 0.05], "100 to 200": [6.3, 1.087, 21.5, 0.33], "200 to 300": [11.0, 0.8, 25.5, 0.39], "300 to 400": [12.7, 0.658, 21.8, 0.4], "400 to 500": [10.5, 0.505, 12.0, 0.41], "500 to 600": [9.9, 0.321, 6.1, 0.39], "600 to 700": [9.5, 0.178, 2.6, 0.29], "700 to 800": [9.5, 0.115, 1.3, 0.21], "800 to 900": [8.1, 0.09, 0.7, 0.16], "900 to 1000": [5.4, 0.065, 0.3, 0.12], "1000 to 1100": [3.4, 0.039, 0.1, 0.09], "1100 to 1200": [2.7, 0.025, 0.0, 0.08], "1200 to 1300": [2.9, 0.021, 0.0, 0.08], "1300 to 1400": [2.8, 0.014, 0.0, 0.08], "1400 to 1500": [2.9, 0.012, 0.0, 0.06], "1500 to 1600": [1.3, 0.003, 0.0, 0.04], "1600 to 1700": [0.1, 0.001, 0.0, 0.02], "1800 to 1900": [0.1, 0.0, 0.0, 0.02]}}, "notes_on_the_results": {"remarks": ["1 of the 6 melts ended with crystallites or stacked layers, and is left out."]}, "run_times": ["r²SCAN+rVV10 relaxation, perturbation theory and Allen–Feldman sums in our DFT code, 5 runs (100 atoms): 361 to 413 s each on 16 vCPUs (AMD EPYC)."]}